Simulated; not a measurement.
{"formula": "Sr4CaMn2O6S2", "space_group": "P-4m2", "property": "vacancy", "of": {"defect": "O vacancy", "site": ["O", "2g", 0, 0.5, 0.5652], "charge": 0}, "method": {"name": "r²SCAN supercell, relaxed in a fixed cell", "program": "dft", "known_error": "In 25 pure metals the vacancy's energy was 0.3 eV from the measured one on average and up to 1.1 eV off, and O's in twelve oxides 0.8 eV and up to 1.9; no alloy or metallic compound was checked, and of magnetic compounds only two oxides, whose O vacancies were 0.3 and 0.9 eV too high."}, "notes": ["It is in a ferromagnetic supercell of 75 atoms that repeats every 8.6 Å.", "In the compound the chemical potential of O is at most its element's, and wherever it is lower, the vacancy costs less by as much.", "An element's sites are numbered in the order in which the structure lists them.", "The remaining notes are on the crystal's structure and ground state.", "Without a U, r²SCAN can turn an insulating oxide or halide with moments into a metal.", "r²SCAN can give a metal moments that are too large, or that the real one lacks, and can choose the wrong order."], "caution": "The crystal's structure or ground state is in some doubt; see the notes after the results.", "structure": {"cell": {"a": 3.86, "c": 16.893}, "sites": [["Sr", "2g", 0, 0.5, 0.2041], ["Sr", "2g", 0, 0.5, 0.4199], ["Ca", "1a", 0, 0, 0], ["Mn", "2g", 0, 0.5, 0.6821], ["O", "2e", 0, 0, 0.3015], ["O", "2f", 0.5, 0.5, 0.3017], ["O", "2g", 0, 0.5, 0.5652], ["S", "2g", 0, 0.5, 0.8882]], "relaxed_in": "r²SCAN", "starting_structure": "a calculated one from the Materials Project"}, "values": {"formation_energy_with_its_atom_put_in_its_element_eV": 4.03, "the_same_with_no_atom_moved_eV": 4.67, "element_as": "O₂ molecules", "change_of_net_moment_muB": 0.0}, "ground_state": {"method": "r²SCAN", "program": "dft", "energy_above_hull_meV_per_atom": 93, "magnetic_order": "ferromagnetic", "kind_of_order_is_decided_in_this_method": false}, "notes_on_the_results": {"notes": ["Of the sites that DFT relaxed, the cheapest is O3.", "Relaxing moves the nearest atom, Mn, by 0.04 Å outwards.", "A learned potential (PET-OMat) gave DFT its first guesses, and found no other low minimum by pushing the atoms around this vacancy. Also relaxed: O2, 0.04 eV higher (its largest move is O's 0.19 Å); O1, 0.05 eV higher (its largest move is O's 0.19 Å).", "The remaining notes are on the crystal's structure and ground state.", "The magnetic order is undecided, since the lowest states are too close to rank with confidence.", "The ground state's Fermi level lies about 0.8 eV above a gap of about 0.4 eV, with 2 electrons between them for every 15 atoms."]}, "run_times": {"this_property": ["The learned potential PET-OMat, relaxations of a supercell with a vacancy (74 atoms, 3 defect positions): 45 s on 16 vCPUs (AMD EPYC).", "r²SCAN relaxation in a fixed cell, 4 runs (16 k-points, spin-polarised): from 92 s to 3.9 min (both of those: 74 atoms, 6 steps) on 16 vCPUs, summing to 11 min.", "r²SCAN single point, 7 runs (spin-polarised): from 83 s (74 atoms, 16 k-points) to 13 min (74 atoms, 140 k-points) on 16 vCPUs (AMD EPYC), summing to 43 min.", "r²SCAN single point (15 atoms, 80 k-points, spin-polarised): 65 s on 4 vCPUs (Intel Xeon).", "Together these used 15 vCPU-hours.", "Its runs, timed or not, include those on the perfect crystal, but not any shared ones behind its element's energy."]}}